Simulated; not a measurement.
{"formula": "WO3", "space_group": "P2_12_12_1", "property": "refractive index and optical absorption", "method": {"name": "r²SCAN by independent particles, moved to HSE06's gap, without excitons, local fields, phonons or spin–orbit coupling", "program": "dft", "known_error": "In our tests on 54 crystals with direct gaps over 1.2 eV, it missed the refractive index measured below the gap by 3% on average, while Abbe numbers were about a quarter too high, and absorption near the edge was often only half the measured."}, "notes": ["If p, d or f levels of W form a band edge, spin–orbit coupling mixes them, which can brighten a weak or forbidden transition, though not one that parity forbids, and can shrink the spread between polarisations.", "The onsets share the error of HSE06's gap. In our tests on 25 oxides of early transition metals to which it gave 2 to 4 eV, HSE06 missed the measured gap, mostly an edge of absorption, by 0.4 eV on average, and was usually too wide.", "Coordinates of k are in the reciprocal axes of the conventional cell.", "The remaining notes are on the crystal's structure and ground state.", "The gap in r²SCAN is typically 20 to 30% too narrow, by our tests."], "structure": {"cell": {"a": 5.196, "b": 5.287, "c": 7.736}, "sites": [["W", "4a", 0.2348, 0.0028, 0.0361], ["O", "4a", 0.0364, 0.2873, 0.0329], ["O", "4a", 0.0306, 0.2789, 0.467], ["O", "4a", 0.1845, 0.0078, 0.7559]], "relaxed_in": "r²SCAN", "starting_structure": "a calculated one from the Alexandria database"}, "values": {"refractive_index_at_long_wavelengths": 2.28, "electronic_permittivity": 5.22, "refractive_index_at_589_nm": 2.39, "refractive_index_at_589_nm_by_polarisation": {"along a": 2.4, "along b": 2.48, "along c": 2.29}, "birefringence_at_long_wavelengths": 0.147, "birefringence_at_589_nm": 0.187, "abbe_number": 16, "onset_of_direct_absorption_at_1_per_μm_eV": 3.67, "onset_above_band_gap_eV": 0.56, "onset_of_direct_absorption_at_10_per_μm_eV": 4.11, "direct_absorption_at_589_nm_per_μm": 0, "efficiency_of_an_ideal_solar_cell_0.5_μm_thick_by_direct_absorption_percent": 0.9}, "measured": ["Measured on WO3 (P21/c): electronic permittivity 5 (300 K).", "Measured on WO3 (P21/c): refractive index 2.3.", "Measured on WO3 (P21/c): refractive index 2.5 (single crystal, 298 K, mean of principal indices, modified Chaulnes method).", "Measured on WO3 (P21/c): size of the birefringence 0.42 (single crystal, 298 K, maximum birefringence, modified Chaulnes method)."], "ground_state": {"method": "r²SCAN", "program": "dft", "energy_above_hull_meV_per_atom": 0, "magnetic_order": "none"}, "notes_on_the_results": {"notes": ["Every transition is moved up by 0.88 eV, which makes the least direct gap 3.11 eV, as in HSE06. That is also its band gap.", "The transition across r²SCAN's least direct gap, at a point near k = (0, 0, 0.17), is forbidden or nearly so: its Kane energy 2|p|²/m is under 0.01 eV. The first transition at that point whose mean Kane energy is 1 eV or more lies 0.97 eV higher.", "Direct absorption that is under 1 per μm, but can still matter in a thick piece, begins at the least direct gap of 3.11 eV.", "Some polarisation reaches 1 per μm at 3.64 eV, and at 3.83 eV all of them do, a spread of 0.19 eV. By axis, it is first reached at 3.64 eV along a, 3.66 eV along b and 3.83 eV along c.", "Up to 10 eV, the mean ε₂, smoothed, has peaks of 8.1 at 6.3 eV and 2.9 at 9.1 eV.", "Sunlight (AM1.5G) offers 1.3 mA/cm² above the band gap of 3.11 eV, of which a film 500 nm thick on a mirror, with no reflection at its front, absorbs 0.3. With only the radiative loss of a perfect absorber with that gap, a film's efficiency would be 0.9%."]}, "run_times": {"this_property": ["HSE06 single point with band energies (16 atoms, 54 k-points, bands at 8 k-points): 28 s on 16 vCPUs (AMD EPYC).", "r²SCAN single point with independent-particle optics, 2 runs (16 atoms, 72 k-points): 22 s (1 k-point for the optics, 43 empty bands) and 3.4 min (67 empty bands) on 4 vCPUs (AMD EPYC).", "Together these used 23 vCPU-minutes."]}}